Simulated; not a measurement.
{"material": "amorphous Zn₆₂Ga₁₇Si₁₂In₉ oxide", "family": "amorphous oxide semiconductors", "design": {"base": "Zn", "second": "Ga", "second_percent": 17, "third": "Si", "third_percent": 12, "fourth": "In", "fourth_percent": 9}, "nominal_atomic_percent": {"Ga": 7.56, "In": 4.0, "O": 55.56, "Si": 5.33, "Zn": 27.56}, "method": "One cell of this glass, which learned potentials quenched from the melt and DFT then relaxed. One cell's values scatter about the glass's. Springs kept the hot anions from pairing. So fast a quench leaves more disorder than a real glass has, and the composition may really crystallise or unmix. VASP then calculated the cells in r²SCAN+rVV10 at one k-point, without spin. A cell counts as relaxed if no force is over 0.15 eV/Å. A learned potential proposes how the ions follow a strain or a field, and directions in which it slides are pinned. That can leave one cell's modulus a fifth too high. The moduli are Voigt's averages, an upper bound. Neighbours are counted within 1.32 times the cation's usual distance to its three nearest anions, and their means are over the cations. The mean bond length averages each kind of bond's median. The formation energy is from the elements' crystals and molecules, whose runs had their own cutoff and k-meshes, with no correction. The electrons' responses are plain r²SCAN's. ε∞ is from our DFT code, by perturbation theory on a 3×3×3 mesh, with the cells as VASP had relaxed them. The ions' part of κ is VASP's, with Born charges from a finite field at one k-point. The spectrum is VASP's, of independent electrons on a 3×3×3 mesh, with the empty bands raised by HSE06's shift. Tauc's line is fitted where α is 30,000 to 200,000 per cm, and no gap is given where it ends well below the cells' lowest transitions. The index is at 633 nm, from our DFT code's ε∞, with that spectrum's dispersion.", "check_against_measurements": {"summary": "Against measurements on dense films and bulk glasses of oxides and oxynitrides, this method's mean error, and its root-mean-square error in a change, were: density 1% low and 5% (45 cases); Young's modulus 18% low and 21% (29 cases); index 1% high and 3% (34 cases); dielectric constant κ 3% low and 37% (76 cases); Tauc gap 13% low and 23% (31 cases, and 1 with no value). Over amorphous materials of all sorts, they were 1% high and 2% for 50 bond lengths, and 1% high and 13% for 53 coordination numbers. No formation energy or thermal conductivity was compared. Those cases had ε∞ from VASP's finite field at one k-point, so the index and κ with our DFT code's ε∞ haven't been compared with measurements.", "properties": {"density": {"bar": "met", "least_change_taken_as_resolved": "12%"}, "Young's modulus": {"bar": "missed, with an error in a change of 21% (23% among films), against a bar of 11% and 64% for predicting no change", "least_change_taken_as_resolved": "26%"}, "refractive index": {"bar": "missed, with an error in a change of 4.1% among films, against a bar of 3.5% and 19% for predicting no change", "least_change_taken_as_resolved": "7%"}, "dielectric constant κ": {"bar": "missed, with an error in a change of 37% (45% among films), against a bar of 15% and 90% for predicting no change", "least_change_taken_as_resolved": "57%"}, "mean bond length": {"bar": "missed, with an error in a change of 2.7% among films, against a bar of 2% and 22% for predicting no change", "least_change_taken_as_resolved": "4%"}, "mean coordination number": {"bar": "missed, with an error in a change of 13% (15% among films), against a bar of 10% and 69% for predicting no change", "least_change_taken_as_resolved": "17%"}}}, "atoms_in_the_cell": {"Ga": 8, "In": 4, "O": 55, "Si": 5, "Zn": 27}, "density_g_per_cm3": 5.178, "youngs_modulus_gpa": 82.677, "mean_coordination": 4.273, "mean_bond_length_angstrom": 1.939, "formation_energy_ev_per_atom": -1.884, "static_dielectric_constant": 11.464, "refractive_index": 1.958, "bulk_modulus_gpa": 95.346, "shear_modulus_gpa": 30.497, "electronic_dielectric_constant": 3.688, "hse06_gap_between_levels_at_gamma_ev": 2.932, "failures": [], "structure_from_the_learned_potential": {"cubic_cell_side_angstrom": 10.741, "positions_angstrom": {"Ga": [[0.929, 10.243, 7.903], [4.124, 3.368, 0.317], [0.968, 8.386, 3.837], [4.993, 3.749, 4.735], [5.192, 5.852, 2.006], [7.615, 5.842, 5.459], [7.503, 3.076, 6.882], [9.221, 10.31, 4.221]], "In": [[7.823, 7.251, 0.334], [10.254, 5.229, 2.744], [2.095, 2.966, 3.109], [9.423, 10.012, 10.587]], "O": [[2.091, 10.669, 9.409], [4.611, 5.935, 8.435], [6.554, 7.011, 2.017], [4.455, 4.944, 3.427], [1.393, 6.05, 10.327], [4.912, 1.749, 10.418], [1.026, 4.097, 1.41], [1.068, 5.833, 7.196], [5.048, 10.16, 8.507], [7.713, 9.216, 4.209], [10.115, 0.248, 8.613], [8.794, 6.06, 6.829], [5.199, 10.401, 2.476], [7.34, 9.121, 7.59], [7.39, 10.648, 9.802], [7.121, 1.28, 7.261], [0.691, 8.927, 0.19], [8.702, 3.411, 2.677], [0.641, 1.65, 3.616], [8.307, 9.028, 1.424], [8.581, 2.63, 5.182], [1.358, 4.686, 4.081], [9.799, 0.123, 5.825], [3.7, 7.026, 2.065], [0.506, 7.808, 5.48], [10.529, 9.601, 3.174], [3.181, 8.452, 10.532], [5.236, 4.81, 0.472], [10.41, 0.846, 0.735], [3.696, 2.272, 4.616], [9.188, 8.155, 9.583], [8.265, 0.886, 3.136], [6.212, 3.443, 8.407], [6.18, 8.204, 9.835], [3.839, 4.608, 6.079], [7.792, 5.859, 9.499], [3.929, 1.963, 7.529], [0.891, 8.355, 8.022], [9.115, 3.269, 7.702], [5.05, 10.251, 5.473], [6.171, 7.036, 5.615], [8.394, 2.637, 10.413], [2.039, 10.647, 6.553], [0.993, 2.874, 6.48], [6.561, 4.292, 5.747], [2.671, 9.071, 3.89], [1.002, 6.924, 2.683], [3.627, 2.526, 1.855], [8.722, 6.074, 3.983], [2.979, 7.607, 6.499], [0.029, 3.935, 9.63], [2.53, 10.475, 1.31], [2.671, 3.728, 10.01], [6.264, 2.456, 3.795], [9.354, 5.87, 0.983]], "Si": [[2.112, 9.663, 10.69], [1.285, 4.418, 10.548], [7.914, 2.426, 3.732], [6.478, 9.56, 8.985], [1.364, 7.383, 6.763]], "Zn": [[0.191, 7.39, 9.672], [4.578, 6.412, 6.511], [6.096, 5.101, 9.4], [0.762, 0.294, 2.252], [4.222, 0.793, 1.257], [2.519, 1.745, 6.19], [8.031, 7.617, 3.148], [4.985, 0.89, 4.045], [9.921, 2.183, 9.104], [8.249, 7.301, 8.102], [10.456, 1.969, 5.399], [2.009, 7.154, 1.017], [8.591, 0.038, 7.3], [2.685, 5.953, 3.438], [3.746, 0.865, 9.086], [7.075, 10.104, 2.367], [5.331, 0.722, 6.957], [1.878, 4.491, 5.988], [8.925, 4.52, 10.383], [3.25, 9.418, 5.696], [4.352, 7.491, 9.436], [4.347, 3.844, 7.825], [3.949, 8.9, 2.5], [9.256, 2.165, 1.356], [6.794, 1.891, 9.546], [6.475, 8.917, 5.705], [10.187, 4.776, 7.44]]}}, "structure_relaxed_by_dft": {"cubic_cell_side_angstrom": 10.684, "positions_angstrom": {"Ga": [[0.882, 10.193, 7.817], [4.173, 3.32, 0.308], [0.968, 8.334, 3.81], [4.941, 3.724, 4.748], [5.189, 5.799, 2.007], [7.592, 5.819, 5.416], [7.411, 3.086, 6.895], [9.186, 10.281, 4.226]], "In": [[7.79, 7.184, 0.329], [10.212, 5.194, 2.716], [2.121, 2.974, 3.066], [9.367, 9.953, 10.534]], "O": [[2.019, 10.642, 9.346], [4.534, 5.915, 8.427], [6.539, 6.981, 2.026], [4.403, 4.92, 3.434], [1.452, 6.022, 10.194], [4.899, 1.687, 10.344], [1.161, 4.097, 1.352], [1.084, 5.793, 7.198], [4.984, 10.062, 8.445], [7.68, 9.19, 4.207], [10.025, 0.231, 8.583], [8.803, 6.0, 6.768], [5.183, 10.317, 2.446], [7.292, 9.059, 7.557], [7.327, 10.573, 9.773], [7.045, 1.272, 7.239], [0.669, 8.862, 0.203], [8.668, 3.43, 2.689], [0.632, 1.696, 3.602], [8.294, 8.959, 1.438], [8.523, 2.62, 5.192], [1.329, 4.66, 4.047], [9.782, 0.124, 5.839], [3.687, 6.95, 1.989], [0.502, 7.74, 5.45], [10.485, 9.572, 3.166], [3.182, 8.481, 10.505], [5.294, 4.75, 0.484], [10.36, 0.86, 0.713], [3.646, 2.25, 4.591], [9.129, 8.106, 9.522], [8.236, 0.911, 3.12], [6.09, 3.421, 8.37], [6.136, 8.136, 9.814], [3.801, 4.566, 6.09], [7.767, 5.82, 9.413], [3.851, 1.95, 7.493], [0.883, 8.311, 7.988], [9.007, 3.259, 7.75], [5.013, 10.214, 5.427], [6.143, 7.005, 5.609], [8.325, 2.605, 10.386], [1.997, 10.594, 6.463], [0.933, 2.906, 6.514], [6.519, 4.284, 5.715], [2.696, 8.958, 3.842], [0.982, 6.886, 2.642], [3.658, 2.496, 1.846], [8.695, 6.054, 3.94], [2.975, 7.57, 6.473], [0.092, 3.87, 9.559], [2.475, 10.47, 1.308], [2.77, 3.725, 9.847], [6.217, 2.451, 3.783], [9.354, 5.819, 0.933]], "Si": [[2.063, 9.649, 10.636], [1.365, 4.391, 10.424], [7.865, 2.443, 3.734], [6.42, 9.486, 8.948], [1.363, 7.336, 6.743]], "Zn": [[0.166, 7.31, 9.612], [4.562, 6.355, 6.498], [6.062, 5.098, 9.319], [0.757, 0.329, 2.251], [4.204, 0.749, 1.23], [2.457, 1.755, 6.146], [8.055, 7.617, 3.113], [4.944, 0.887, 3.994], [9.882, 2.137, 9.095], [8.22, 7.255, 8.017], [10.392, 1.992, 5.375], [1.98, 7.122, 0.983], [8.516, 0.043, 7.269], [2.663, 5.952, 3.411], [3.697, 0.833, 9.03], [7.057, 10.058, 2.36], [5.256, 0.739, 6.915], [1.861, 4.49, 5.939], [8.891, 4.469, 10.27], [3.24, 9.367, 5.65], [4.288, 7.48, 9.396], [4.142, 3.843, 7.927], [3.972, 8.802, 2.443], [9.186, 2.148, 1.374], [6.752, 1.869, 9.48], [6.432, 8.888, 5.679], [10.173, 4.679, 7.39]]}}, "run_times": ["r²SCAN response to a field in our DFT code, 4 runs (97 to 101 atoms): 25 to 28 s each on one H100."]}